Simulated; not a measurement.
{"formula": "K2CO3", "space_group": "P2_1/c", "property": "band gap", "method": {"name": "HSE06, without phonons or spin–orbit coupling, but for the values that name the coupling", "program": "dft"}, "notes": ["Coordinates of k are in the reciprocal axes of the conventional cell."], "values": {"band_gap_eV": 5.76, "gap_type": "direct", "valence_top_at": "Γ", "conduction_bottom_at": "Γ", "least_direct_gap_eV": 5.76, "band_gap_with_spin_orbit_eV": 5.76}, "structure": {"cell": {"a": 5.636, "b": 9.784, "c": 6.839, "beta": 99.38}, "sites": [["K", "4e", 0.2362, 0.2358, 0.4698], ["K", "4e", 0.2595, 0.5824, 0.2955], ["C", "4e", 0.2524, 0.5829, 0.7483], ["O", "4e", 0.0854, 0.6377, 0.8307], ["O", "4e", 0.235, 0.0431, 0.1905], ["O", "4e", 0.4375, 0.6536, 0.7201]], "relaxed_in": "r²SCAN", "starting_structure": "a measured one from the Crystallography Open Database"}, "ground_state": {"method": "r²SCAN", "program": "dft", "energy_above_hull_meV_per_atom": 0, "band_gap_eV": 4.57, "magnetic_order": "none"}, "notes_on_the_results": {"notes": ["The valence bands are as high at the zone-boundary point k = (0, 0, 0.5), to within 0.01 eV.", "Spin–orbit coupling doesn't change the gap in r²SCAN on this structure, and so is taken not to change HSE06's."], "on_the_method": {"known_error": "In our tests on crystals other than halides to which it gave 4 to 6 eV, HSE06 missed 14 measured band gaps by 0.4 eV on average, nearly always too narrow, and 28 edges of absorption by as much, either way."}}, "run_times": {"this_property": ["HSE06 single point with band energies (24 atoms, 20 k-points, bands at 6 k-points): 28 s on 16 vCPUs (AMD EPYC).", "r²SCAN+SOC single point with band energies (24 atoms, 24 k-points, with a search for the band edges over many further k-points): 18 s on 16 vCPUs (AMD EPYC).", "Together these used 12 vCPU-minutes.", "Of these, the runs added for a study of the band edges with spin–orbit coupling (methods run: r²SCAN+SOC) used 4.8 vCPU-minutes.", "A calculation may also rest on runs that weren't added for it."]}}